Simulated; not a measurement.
{"formula": "Hf3Co2Zn3", "space_group": "P-62m", "property": "magnetic ordering temperature, exchange couplings and magnons", "method": {"name": "r²SCAN linear response, with a classical Monte Carlo", "program": "The DFT code and UppASD 6.0.2"}, "notes": ["The spins are turned slightly, with all the electrons free to relax, and the energy is mapped on E = −Σ J e·e over pairs of unit vectors, so a positive J favours parallel spins.", "The Curie–Weiss temperature is much rougher than an ordering temperature, and can have the wrong sign where couplings compete.", "A coupling's neighbours are the number of such pairs that an atom of its first site has, on average.", "The values leave out spin–orbit coupling.", "The remaining notes are on the crystal's structure and ground state.", "r²SCAN puts the magnetic metals Cr, Fe and Co too low in energy beside many of their compounds, so one that has been made can seem unstable, most of all where that element is among its competing phases.", "r²SCAN can give a metal moments that are too large, or that the real one lacks, and can choose the wrong order."], "caution": "Some of these results are doubtful; see the notes after them.", "structure": {"cell": {"a": 6.844, "c": 3.185}, "sites": [["Hf", "3f", 0.4229, 0, 0], ["Co", "2d", "1/3", "2/3", 0.5], ["Zn", "3g", 0.7733, 0, 0.5]], "relaxed_in": "r²SCAN", "starting_structure": "a calculated one from the Alexandria database"}, "values": {"neel_temperature_K": 262, "mean_field_temperature_K": 378, "curie_weiss_temperature_K": 100, "model_keeps_the_order": true, "magnon_bandwidth_meV": 344, "fastest_magnon_speed_km_per_s": 86, "slowest_magnon_speed_km_per_s": 43, "mean_spins_by_hirshfeld_partitioning_μB": {"Co": 0.75}, "chief_couplings": [{"pair": "Co–Co", "distance_Å": 3.19, "neighbours": 2, "spins": "parallel", "J_meV": 21.1}, {"pair": "Co–Co", "distance_Å": 3.95, "neighbours": 3, "spins": "opposed", "J_meV": -6.2}, {"pair": "Co–Co", "distance_Å": 5.08, "neighbours": 6, "spins": "opposed", "J_meV": -3.1}, {"pair": "Co–Co", "distance_Å": 6.37, "neighbours": 2, "spins": "parallel", "J_meV": 10.4}, {"pair": "Co–Co", "distance_Å": 6.84, "neighbours": 6, "spins": "parallel", "J_meV": 0.33}, {"pair": "Co–Co", "distance_Å": 7.55, "neighbours": 12, "spins": "parallel", "J_meV": -0.3}]}, "ground_state": {"method": "r²SCAN", "program": "dft", "energy_above_hull_meV_per_atom": 55, "magnetic_order": "antiferromagnetic"}, "notes_on_the_results": {"notes": ["In this calculation it is a metal. The spins of Co are given the atoms' own moments, by Hirshfeld's partitioning, since the DFT code's figure for the moment that turns with each is much smaller, or of the other sign. The magnons depend on that choice, and are rough.", "All of one atom's couplings add up to: Co +97.8 meV. In such a sum each counts as positive where it favours this order. The model fades them out between 12 and 24 Å, and each sum is of the faded ones, though the chief couplings are given whole. In the model, parallel spins lie 36 meV per spin above this order, with the structure held.", "In the model this order is stable against every small turn, so no spiral, canting or other order lies lower.", "Moments this small change their size as they turn, which the model leaves out, so the temperatures may be wrong by a factor of two or more.", "The magnons are from linear spin-wave theory without anisotropy. The higher magnons would be broadened by the electrons' spin flips. The model holds these small moments at a fixed size, so its magnons may be far off.", "The response is on a k-mesh of 1,024 points, with a smearing of 0.1 eV.", "A metal's distant couplings converge slowly. In our test on 142 metals of up to 16 atoms, by the force theorem, a k-mesh 1.5 times as fine, with the couplings faded out by 36 Å, changed the mean-field temperature by a median 1%. It changed those stiffnesses and magnon speeds that we would give as values by a median 3%, and one in ten by over 14%, and it reversed the order's stability against small turns in 9 of the metals."]}, "run_times": {"this_property": ["r²SCAN single point (8 atoms, 144 k-points, spin-polarised, light settings): 12 s on 4 vCPUs (AMD EPYC).", "r²SCAN single point with exchange couplings (8 atoms, 1,024 k-points, spin-polarised): 3.8 min on 16 vCPUs (Intel Xeon).", "UppASD, classical Heisenberg Monte Carlo temperature scan with the model's ground state and spin waves (2 spins and 884 couplings per cell, supercells of some thousands of spins): 5.3 min on 2 vCPUs (AMD EPYC).", "Together these used 71 vCPU-minutes."]}}